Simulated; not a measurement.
{"formula": "Mn3Cm2Sb3O14", "space_group": "C2/m", "property": "electric field gradients and quadrupole couplings", "method": {"name": "r²SCAN+U (U = 1.7 eV on Mn)", "program": "dft", "known_error": "In our tests on 74 crystals, none a known magnet or with a U, 83 quadrupole couplings lay typically 10% from the measured ones, but small ones can be far off, and in four salts with nearly degenerate d orbitals Fe's Mössbauer splittings were mostly 1.6 to 3 times too large."}, "notes": ["The gradients are for atoms at rest. Vzz is the tensor's principal value of largest size. A coupling is the size of eQVzz/h, for the isotope's tabulated quadrupole moment Q (Stone, IAEA, INDC(NDS)-0833, 2021). A site's number counts its element's sites in the structure's order.", "Spin–orbit coupling is left out, which can move the gradients at and beside Cm and Sb. In our tests it moved some heavy elements' by next to nothing, and Bi's in Bi₂Se₃ by over half.", "The gradients are those of the magnetic state, whose order, uneven filling of the orbitals or slight distortion can give a site a gradient or an asymmetry that the structure's symmetry forbids. Where it makes a site's atoms differ, the largest is given. An NQR line leaves out the hyperfine field of that order, which would split it.", "The remaining notes are on the crystal's structure and ground state.", "Nearly all the compounds of Cm from which the hull is built are copies of like elements' compounds, so a missing competing phase is likelier than usual.", "In our tests on oxides, the gap in r²SCAN with a U missed measured ones by 0.5 eV on average, and was about as often too wide as too narrow.", "With spin–orbit coupling a gap in r²SCAN+U is usually too narrow, so it needn't be nearer the real one than the gap without.", "r²SCAN+U can choose the wrong magnetic order, or give one to a crystal that really has none."], "caution": "Some of these results are doubtful; see the notes after them.", "values": {"sites": {"Mn1": {"Vzz_1e21_V_per_m2": -7.47, "asymmetry": 0.34, "isotope": "55Mn", "quadrupole_coupling_size_MHz": 59.6, "highest_NQR_line_MHz": 17.5}, "Mn2": {"Vzz_1e21_V_per_m2": -6.22, "asymmetry": 0.26, "isotope": "55Mn", "quadrupole_coupling_size_MHz": 49.7, "highest_NQR_line_MHz": 14.7}, "Mn3": {"Vzz_1e21_V_per_m2": -11.5, "asymmetry": 0.2, "isotope": "55Mn", "quadrupole_coupling_size_MHz": 91.9, "highest_NQR_line_MHz": 27.4}, "Cm": {"Vzz_1e21_V_per_m2": null}, "Sb1": {"Vzz_1e21_V_per_m2": -17.2, "asymmetry": 0.18, "Vzz_axis": "towards a neighbouring O", "isotope": "121Sb", "quadrupole_coupling_size_MHz": 226, "highest_NQR_line_MHz": 67.5}, "Sb2": {"Vzz_1e21_V_per_m2": -8.67, "asymmetry": 0.23, "Vzz_axis": "towards a neighbouring O", "isotope": "121Sb", "quadrupole_coupling_size_MHz": 114, "highest_NQR_line_MHz": 33.8}, "O1": {"Vzz_1e21_V_per_m2": 3.55, "asymmetry": 0.53, "isotope": "17O", "quadrupole_coupling_size_MHz": 2.2, "highest_NQR_line_MHz": 0.628}, "O2": {"Vzz_1e21_V_per_m2": 9.48, "asymmetry": 0.58, "isotope": "17O", "quadrupole_coupling_size_MHz": 5.87, "highest_NQR_line_MHz": 1.66}, "O3": {"Vzz_1e21_V_per_m2": 8.2, "asymmetry": 0.26, "isotope": "17O", "quadrupole_coupling_size_MHz": 5.08, "highest_NQR_line_MHz": 1.5}, "O4": {"Vzz_1e21_V_per_m2": 8.2, "asymmetry": 0.84, "isotope": "17O", "quadrupole_coupling_size_MHz": 5.08, "highest_NQR_line_MHz": 1.38}, "O5": {"Vzz_1e21_V_per_m2": 8.36, "asymmetry": 0.69, "isotope": "17O", "quadrupole_coupling_size_MHz": 5.18, "highest_NQR_line_MHz": 1.44}}}, "structure": {"cell": {"a": 12.318, "b": 7.343, "c": 7.279, "beta": 124.25}, "sites": [["Mn", "2a", 0, 0, 0], ["Mn", "2b", 0, 0.5, 0], ["Mn", "2c", 0, 0, 0.5], ["Cm", "4f", 0.25, 0.25, 0.5], ["Sb", "2d", 0, 0.5, 0.5], ["Sb", "4e", 0.25, 0.25, 0], ["O", "4i", 0.1078, 0, 0.3598], ["O", "4i", 0.1759, 0, 0.9414], ["O", "4i", 0.4113, 0, 0.6481], ["O", "8j", 0.1221, 0.295, 0.6774], ["O", "8j", 0.1279, 0.3054, 0.0837]], "relaxed_in": "r²SCAN+U (U = 1.7 eV on Mn)", "starting_structure": "a guess, made by putting other elements into another crystal's structure, with its cell estimated from like compounds, by learned potentials and a fit to DFT's volumes"}, "ground_state": {"method": "r²SCAN+U", "program": "dft", "energy_above_hull_meV_per_atom": 13, "magnetic_order": "ferrimagnetic"}, "notes_on_the_results": {"notes": ["In 10²¹ V/m², Vzz comes out as −31.2 (asymmetry 0.84) at Cm. That isn't given as a value, since the f shell may be partly filled, and this calculation can't be relied on for which of its orbitals are filled.", "By Löwdin's projections, Sb1's p orbital along the axis of Vzz holds 0.59 electrons, and the two across it 0.59 each on average; Sb2's p orbital along the axis of Vzz holds 0.59 electrons, and the two across it 0.59 each on average. These counts move charge from anions to cations, so they compare only between sites with like neighbours, and to about 0.03 electron. In our tests an imbalance of under 0.2 electron followed the gradient poorly.", "Where the asymmetry is near 1, Vzz's sign and axis say little.", "The remaining notes are on the crystal's structure and ground state.", "The electrons with a U may settle in several states, and this is the lowest that a search found in this cell."]}, "run_times": {"this_property": ["r²SCAN+U single point with electric field gradients (22 atoms, 144 k-points, spin-polarised): 73 s on 16 vCPUs (Intel Xeon).", "r²SCAN+U single point (22 atoms, 144 k-points, spin-polarised): 68 s on 16 vCPUs (Intel Xeon).", "Together these used 38 vCPU-minutes."]}}